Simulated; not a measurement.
{"formula": "MnTe", "space_group": "Fm-3m", "property": "electronic permittivity and Born charges", "method": {"name": "HSE06 perturbation theory, with the ions held, on the structure from r²SCAN+rVV10, in its magnetic order and averaged over that order's domains", "program": "dft", "known_error": "In our tests of HSE06 on 15 magnetic insulators, beside four in which it gave no value or didn't finish, the electronic permittivity was typically 6% from the measured one, and no crystal's mean error was much over 10%, except in two compounds of Eu, whose values were 20 and 51% too high."}, "notes": ["The indices and the reflectance, at normal incidence, hold well below the gap and above the vibrations, and the polarisability is by Clausius and Mossotti's relation.", "The structure's stability wasn't tested in HSE06.", "The values leave out spin–orbit coupling.", "The remaining notes are on the crystal's structure and ground state.", "A real form can lie above another if it is made at high pressure or temperature. DFT can also misrank two forms, as r²SCAN puts rutile above anatase, and hcp Co above bcc.", "Without a U, the gap in r²SCAN+rVV10 of a compound with moments on an open d shell can be several times too narrow.", "With spin–orbit coupling a gap in r²SCAN+rVV10 is usually too narrow, so it needn't be nearer the real one than the gap without.", "r²SCAN+rVV10 can choose the wrong magnetic order, or give one to a crystal that really has none."], "caution": "Some of these results are doubtful; see the notes after them.", "structure": {"cell": {"a": 5.793}, "sites": [["Mn", "4a", 0, 0, 0], ["Te", "4b", 0.5, 0.5, 0.5]], "relaxed_in": "r²SCAN+rVV10", "starting_structure": "a calculated one from the Materials Project"}, "values": {"electronic_permittivity": 10.4, "refractive_index": 3.22, "principal_refractive_indices": [3.222, 3.222, 3.222], "birefringence": 0.0, "reflectance_below_the_gap": 0.277, "electronic_polarisability_Å3_per_formula_unit": 8.79, "electronic_permittivity_tensor": [[10.4, 0, 0], [0, 10.4, 0], [0, 0, 10.4]], "born_charges_e": [{"site": "Mn", "mean": 2.84}, {"site": "Te", "mean": -2.84}]}, "measured": ["Measured on MnTe (hexagonal, P63/mmc): electronic permittivity 11.5 (single crystal, 300 K, unpolarised light, Kramers-Kronig of IR reflectance).", "Measured on MnTe (P63/mmc): refractive index 3.26 (at 589 nm)."], "ground_state": {"method": "r²SCAN+rVV10", "program": "dft", "energy_above_hull_meV_per_atom": 57, "magnetic_order": "antiferromagnetic"}, "notes_on_the_results": {"notes": ["Where the gap without exact exchange is narrow or closed, as it is here, HSE06's electronic permittivity can be far off.", "The remaining notes are on the crystal's structure and ground state.", "The crystal lies 57 meV per atom above another structure of this formula, one from our own calculations in space group P4/nmm.", "Another structure of this formula, a measured one (COD 1537607) in space group P6_3/mmc, lies 45 meV per atom below the crystal."]}, "run_times": {"this_property": ["HSE06 single point (4 atoms, 108 k-points, spin-polarised): 17 s on 16 vCPUs (AMD EPYC).", "HSE06 DFPT permittivity and Born charges with their ground state (4 atoms, 108 k-points, 864-point k-mesh for the field's response in a reduced basis, 1,176-point k-mesh for the sum of the electric susceptibility, 3×3×3 k-mesh for the exact exchange in that response, spin-polarised): 7.0 min on 32 vCPUs (AMD EPYC).", "Together these used 3.8 vCPU-hours."]}}